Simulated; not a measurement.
{"formula": "KCl2F8", "space_group": "I422", "property": "orbital make-up of the electronic states", "method": {"name": "r²SCAN, with Löwdin's projections of the states", "program": "our DFT code", "known_error": "In our tests on 61 crystals, our DFT code and VASP agreed within 0.05 eV on a centre and 1 point on a share nine times in ten, but another choice of orbitals often changes a share by 10 to 60% of itself, and typically moves a centre by 0.1 eV, or by 0.3 for an early metal's d and 0.7 for a metal's p."}, "notes": ["Our DFT code projects the states on free atoms' orbitals, made orthogonal by Löwdin's method, and our own script averages over energy, so counts and shares are approximate.", "A shell's centre is the mean energy of the middle 80% of its filled states, over all its element's atoms, and its marks are the means around their 10% and 90% points. Its count includes its share of the bonds, so a formally empty shell has one too.", "What a shell has below the lowest energy that is counted, as in the 2s bands of N, O and F, is left out, so its count can be short.", "Energies are from the Fermi level, and states are counted down to −12 eV, or −17 for K 3p. A shell may have gaps between its marks, so its centre is a mean and needn't be a level. Weight in a distant band can pull a mark far out, and the centre too.", "Densities of states are of both spins, and are converged to about 5%, except beside narrow peaks and in dips. Those at the Fermi level are averaged over about 0.1 eV, so beside a steep edge they take in its tail.", "The empty d shell of K isn't projected on, though those of Ca, Sr and Ba are. So the other atoms' figures take in part of that weight, and can read up to about a fifth higher than they would beside one of those three.", "The rest of the states lies in shells that aren't named, such as most elements' outer s, or in no orbital, as between the atoms. Most metals' empty p shells aren't projected on, so their neighbours' counts and shares take in part of that weight.", "The remaining notes are on the crystal's structure and ground state.", "Without a U, r²SCAN can turn an insulating oxide or halide with moments into a metal.", "r²SCAN can give a metal moments that are too large, or that the real one lacks, and can choose the wrong order."], "caution": "The crystal's structure or ground state is in some doubt; see the notes after the results.", "values": {"filled_shells": {"K 3p": {"electrons_per_atom": 6.0, "centre_eV": -10.28, "lower_mark_eV": -10.3, "upper_mark_eV": -10.2}, "Cl 3p": {"electrons_per_atom": 3.2, "centre_eV": -5.5, "lower_mark_eV": -7.4, "upper_mark_eV": -0.4}, "F 2p": {"electrons_per_atom": 5.4, "centre_eV": -2.85, "lower_mark_eV": -6.1, "upper_mark_eV": -1.2}}, "states_at_the_fermi_level_per_eV_per_atom": 1.01, "mean_states_per_eV_per_atom_in_ranges_from_the_fermi_level": {"−1.5 to 0 eV": 0.43, "−0.3 to 0 eV": 0.32, "0 to 0.3 eV": 0.29, "0 to 1.5 eV": 0.058}, "shares_at_the_fermi_level_percent": {"F 2p": 54, "Cl 3p": 46, "the rest": 1}, "states_at_the_fermi_level_per_eV_per_atom_of_its_element": {"Cl 3p": 2.55, "F 2p": 0.75}}, "structure": {"cell": {"a": 5.845, "c": 11.514}, "sites": [["K", "2a", 0, 0, 0], ["Cl", "4d", 0, 0.5, 0.25], ["F", "16k", 0.1496, 0.3465, 0.8586]], "relaxed_in": "r²SCAN", "starting_structure": "a calculated one from the Alexandria database"}, "ground_state": {"method": "r²SCAN", "program": "our DFT code", "energy_above_hull_meV_per_atom": 70, "magnetic_order": "ferromagnetic", "kind_of_order_is_decided_in_this_method": false}, "notes_on_the_results": {"notes": ["Within 1.5 eV of the Fermi level the density of states, per eV and atom and averaged over about 0.1 eV, is highest (1.02) at −0.55 eV. It stays above half of that from −0.62 to −0.48 eV. Within 1.5 eV of the Fermi level it is lowest (0.000) at the upper end of that range.", "The remaining notes are on the crystal's structure and ground state.", "The magnetic order is undecided, since a rougher run with opposed spins, which are slight within the atomic spheres, ended near or below parallel spins and wasn't followed up.", "The ground state's Fermi level lies less than 0.1 eV above a gap of about 0.5 eV, with 1 electron between them for every 11 atoms, and less than 0.1 eV below a gap of about 4.2 eV, with 1 hole between them for every 11 atoms."]}, "run_times": {"this_property": ["Our DFT code, r²SCAN single point with density of states (11 atoms, 7×7×7 k-mesh, 13×13×13 k-mesh for the density of states, spin-polarised): 51 s on 16 vCPUs (Intel Xeon)."]}}